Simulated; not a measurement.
{"formula": "HfPd6Cu5", "space_group": "Cmmm", "property": "Bader charges", "method": {"name": "r²SCAN, with Bader's analysis of the density", "program": "our DFT code", "known_error": "In our tests on over 100 crystals, our DFT code's and VASP's mean charges of an element differed by 0.01 e in the median, and by about 0.3 e at most, in perchlorates, where our DFT code's match a calculation with all the electrons."}, "notes": ["Sites are numbered by element in the order of the structure's list, and are given only where an element's atoms differ by 0.05 e or more.", "A Bader charge is not an oxidation state: in a salt it's usually smaller, and in an alloy it also counts how the atoms share the space.", "Our own script averages the atoms' charges, and gives any maximum of the density on a bond between two like atoms of a non-metal or metalloid to those atoms.", "Electrons between the atoms, as in an electride, count as an atom's unless the density has a maximum there.", "The values leave out spin–orbit coupling."], "values": {"mean_charges_e": {"Hf": 1.83, "Pd": -0.44, "Cu": 0.17}, "charges_of_unlike_sites_e": {"Pd1": -0.52, "Pd2": -0.41, "Cu1": 0.21, "Cu2": 0.1, "Cu3": 0.21}, "mean_basin_volumes_Å3": {"Hf": 11.9, "Pd": 16.3, "Cu": 11.5}}, "structure": {"cell": {"a": 4.034, "b": 12.013, "c": 6.896}, "sites": [["Hf", "2a", 0, 0, 0], ["Pd", "4l", 0, 0.5, 0.2567], ["Pd", "8n", 0, 0.1684, 0.256], ["Cu", "2d", 0, 0, 0.5], ["Cu", "4i", 0, 0.3288, 0], ["Cu", "4j", 0, 0.3357, 0.5]], "relaxed_in": "r²SCAN", "starting_structure": "a calculated one from the Alexandria database"}, "ground_state": {"method": "r²SCAN", "program": "our DFT code", "energy_above_hull_meV_per_atom": 30, "magnetic_order": "none"}, "notes_on_the_results": {"notes": ["The remaining notes are on the crystal's structure and ground state.", "The crystal's relaxation began in space group P2/m with 12 atoms in the primitive cell, and ended within 0.03 Å of the higher symmetry of space group Cmmm."]}, "run_times": {"this_property": ["Our DFT code, r²SCAN single point with Bader charges (12 atoms, 480 k-points): 2.5 min on 4 vCPUs (Intel Xeon)."]}}